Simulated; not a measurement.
{"property": "formation energy and charge levels of a defect in a 2D semiconductor or insulator", "host": "monolayer PtS₂ (1T)", "formula": "PtS2", "defect": "the atoms of NO on a site of S", "symbol": "NO_S", "series": ["Groups on a site of S, in monolayer PtS₂, with what is put in changing", "Monolayers with NO on the site of an anion, with the host changing"], "method": "Plane-wave PAW DFT in our DFT code, on a free-standing monolayer that repeats only in its plane, with no symmetry and no vibrations. r²SCAN+rVV10 made 94 rough relaxations in a cell of 36 sites at one k-point, from different sites, remade bonds, random moves and net spins, and from the lowest neutral shapes among 120 relaxations in a learned potential. The search had no starts from the learned potential PET-MAD. In 3,051 other cases its starts gave a neutral form over 0.1 eV (4% of a typical gap) below the other first starts' in 1.0%, and such a form of another defect in 2.4%. That test covered only neutral states. r²SCAN+rVV10 relaxed the lowest few at each charge in the main cell of 75 sites at Γ, and HSE06, which has no dispersion here, relaxed the lowest few of those, and each charge's shape at the next. r²SCAN+rVV10 also tried HSE06's lowest. rev-vdW-DF2 relaxed only r²SCAN+rVV10's lowest, or failing that HSE06's. Each of these three functionals has its own lattice, which is held. Forces were brought under 0.025 eV/Å. The charges from −2 to +2 were tried. The screened hybrid is a single point on HSE06's structure. It is r²SCAN with a share of exact exchange that follows the sheet's calculated screening, from 7% at short range to 100% at long range. Spin–orbit coupling is only in the values that name it, which are single points with any moment along the normal. Each listed charge's lowest state in the main cell was tested by our DFT code's search for lower electronic states. A charged cell is corrected to a lone defect by our own form of the dielectric-slab correction (after Komsa and others, Phys. Rev. X 4, 031044), with r²SCAN+rVV10's static polarisabilities and the far atoms' potentials.", "lab_check_and_known_error": "This kind missed its lab check for levels, sites and ionisation energies, and passed it for the type of doping. The levels were measured by tunnelling in Mo and W dichalcogenides on substrates, while these sheets are free, and are themselves uncertain by 0.1 to 0.35 eV. With spin–orbit shifts added, HSE06's one-electron levels missed 21 measured depths by 0.30 eV on average (14% of the gap, against a mark of 10%), mostly by being shallower, and ordered 87% of clearly different pairs rightly. Its charge transition levels missed 12 by 0.29 eV (15%), the screened hybrid's by 0.27 (14%), and both ordered only 55% rightly. HSE06 had the measured type of doping in 24 of 26 cases, and the site, shape or spin in 10 of 14, some of them measured on thicker crystals, and two hosts' ionisation energies missed by 3% on average. Before doubtful measurements were set aside those were 25 of 29, 10 of 15 and, for three hosts, 6%. No formation energy was checked against a measurement. In r²SCAN+rVV10, and mostly in Mo and W dichalcogenides, a cell about twice as large moved formation energies and levels by 0.02 eV on average (under 1% of the mean energy or gap), though a shallow carrier's can move by 0.2. In that functional VASP repeated 49 formation energies to 0.02 eV on average (0.7% of their mean size), and 99 levels to under 0.01 eV (0.3% of the gap). In 59 cases from across this kind, a search with three times the starts found an HSE06 state that was over 0.1 eV lower (4% of a typical gap) at 10 of 195 charges, by up to 0.85 eV, though at none in a Mo or W dichalcogenide.", "definitions": "A defect counts as named while its guests stay near their sites and no other atom leaves its own by most of a bond. Other defects of the same atoms, such as swaps, weren't searched in full. Charge transition levels are thermodynamic, between the lowest shapes and spins found at each charge, and include the weakly screened energy of charging a sheet in vacuum. Of the band gaps, only the screened hybrid's and G₀W₀'s have that energy too, so a level just beyond another method's edge (a negative depth) can be inside a free sheet's gap. The screened hybrid's depths can be a few tenths of an eV too large, as its gap is mostly wider than G₀W₀'s and lacks spin–orbit coupling. A substrate or a dielectric would narrow the gap, and make donors and acceptors shallower. A carrier spreads over the cell if its mean weight on the outer half of the atoms is over 60% of that on all. A charge that is only such a carrier isn't counted, and a method that doesn't hold a charge has no value for its levels. A defect that is positive at mid-gap acts as a donor, and one that is negative as an acceptor, while a neutral one may still be a deep trap. There two charges are given where a level lies within 0.1 eV, and a neutral defect's spread carrier counts as given up. The screening length is 2π times the in-plane polarisability. One-electron levels are Kohn–Sham eigenvalues above that method's valence band, aligned by the far atoms with no charge correction. They're among the ten bands on either side of the last filled one, less those that spread over the cell. Without spin or spin–orbit coupling each holds two electrons. HSE06's solid reservoirs have r²SCAN+rVV10's cells, which are scaled to its own minimum unless they hold layers, chains or molecules. In a limit that is rich in one of the host's elements, the monolayer sets the other's, and no further compound is considered. A method in which the monolayer is unstable against its elements has no such limits. Heights count from the bent sheet, and nearest atoms are in Å from the defect's middle, with z along the normal. Moments are Hirshfeld's. A small v is a vacancy.", "notes": ["HSE06 suits metals poorly, so its formation energies that rest on metallic Pt are less sure, though the levels don't rest on that. In HSE06, r²SCAN+rVV10 and rev-vdW-DF2 that metal has a cohesion of about 4.9, 6.1 and 5.9 eV an atom.", "At the charge +2, r²SCAN+rVV10 didn't hold a further hole at the defect.", "In r²SCAN+rVV10 the level to the charge -2 lies well inside the conduction band, and isn't listed."], "host_values": {"lattice_constants_Å": {"HSE06": [3.525], "r²SCAN+rVV10": [3.524], "rev-vdW-DF2": [3.551]}, "bonds_in_HSE06_Å": {"Pt–S": [2.38]}, "band_gap_eV": {"HSE06": 2.69, "screened hybrid": 3.16, "r²SCAN+rVV10": 2.06, "rev-vdW-DF2": 1.76, "r²SCAN+rVV10 with spin–orbit coupling": 2.02, "G₀W₀ from r²SCAN, on HSE06's structure": 3.03}, "valence_band_from_the_vacuum_eV": {"HSE06": -7.02, "screened hybrid": -7.26, "r²SCAN+rVV10": -6.68, "rev-vdW-DF2": -6.56, "r²SCAN+rVV10 with spin–orbit coupling": -6.6}, "static_screening_length_in_r²SCAN+rVV10_Å": 37.1, "carriers_trapped_by_the_perfect_sheet": {"about": "In the same cells and methods, the sheet with no defect was searched for a pair of holes or of electrons that traps itself, from joined atoms and broken bonds, and in HSE06 for a single carrier, from a few distortions. A positive depth means that they are lower trapped than in the band, and a negative one that the state is metastable. No barrier to trapping was calculated, and none of this was checked against a measurement.", "states": [{"carriers": "an electron", "structure_in_HSE06": "No bond is made or broken. The largest moment is 0.37 μB, on Pt.", "transition": "(0/-1)", "below_the_conduction_band_eV": {"HSE06": -0.29, "screened hybrid": 0.0}}, {"carriers": "a hole", "structure_in_HSE06": "No bond is made or broken. The largest moment is 0.27 μB, on S.", "transition": "(+1/0)", "above_the_valence_band_eV": {"HSE06": -0.38}}]}, "formation_energy_eV_per_formula_unit": {"HSE06": -1.43, "r²SCAN+rVV10": -1.1, "rev-vdW-DF2": -0.99}}, "formation_energy_when_neutral_eV": {"from N₂ gas, O₂ gas and α-S": {"HSE06": 1.95, "r²SCAN+rVV10": 1.39, "rev-vdW-DF2": 1.32}, "on the two limits": "They are lower bounds, since a guest's own compounds with the host's elements may form first, which can raise them by several eV.", "Pt-rich, with N from N₂ gas and O from O₂ gas": {"HSE06": 1.23, "r²SCAN+rVV10": 0.84, "rev-vdW-DF2": 0.82}, "S-rich, with N from N₂ gas and O from O₂ gas": {"HSE06": 1.95, "r²SCAN+rVV10": 1.39, "rev-vdW-DF2": 1.32}}, "charge_with_the_Fermi_level_at_mid_gap": {"HSE06": "0", "screened hybrid": "0", "r²SCAN+rVV10": "0", "rev-vdW-DF2": "0"}, "charges_stable_within_the_gap": {"HSE06": [1, 0, -1], "screened hybrid": [1, 0, -1]}, "charge_transition_levels": [{"transition": "(+1/0)", "from_the_vacuum_eV": {"HSE06": -6.5, "screened hybrid": -6.6, "r²SCAN+rVV10": -6.54, "rev-vdW-DF2": -6.39, "r²SCAN+rVV10 with spin–orbit coupling": -6.53}, "above_the_valence_band_eV": {"HSE06": 0.51, "screened hybrid": 0.66, "r²SCAN+rVV10": 0.14, "rev-vdW-DF2": 0.17, "r²SCAN+rVV10 with spin–orbit coupling": 0.07}, "below_the_conduction_band_eV": {"HSE06": 2.17, "screened hybrid": 2.5, "r²SCAN+rVV10": 1.92, "rev-vdW-DF2": 1.59, "r²SCAN+rVV10 with spin–orbit coupling": 1.95}}, {"transition": "(0/-1)", "from_the_vacuum_eV": {"HSE06": -4.97, "screened hybrid": -5.07, "r²SCAN+rVV10": -5.14, "rev-vdW-DF2": -5.35, "r²SCAN+rVV10 with spin–orbit coupling": -5.13}, "above_the_valence_band_eV": {"HSE06": 2.05, "screened hybrid": 2.19, "r²SCAN+rVV10": 1.54, "rev-vdW-DF2": 1.21, "r²SCAN+rVV10 with spin–orbit coupling": 1.47}, "below_the_conduction_band_eV": {"HSE06": 0.64, "screened hybrid": 0.97, "r²SCAN+rVV10": 0.53, "rev-vdW-DF2": 0.55, "r²SCAN+rVV10 with spin–orbit coupling": 0.55}}], "agreement_of_the_methods": "HSE06, r²SCAN+rVV10 and rev-vdW-DF2 agree on the sign of the formation energy from the elements, and span 0.63 eV, or 32% of the largest. HSE06, screened hybrid, r²SCAN+rVV10 and rev-vdW-DF2 agree on its charge at mid-gap. From the vacuum, the 4 functionals' (+1/0) levels span 0.21 eV, or 8% of HSE06's gap. From the vacuum, the 4 functionals' (0/-1) levels span 0.38 eV, or 14% of HSE06's gap.", "states": [{"charge": 1, "method": "HSE06", "net_spin_μB": 0, "structure": "One N lies 0.09 Å inwards and 0.52 Å sideways from a site of S, with 1 O at 1.17 Å and 2 Pt at 2.10 Å. From it, that site's other neighbours are 1 Pt at 2.90 Å. One O lies 1.06 Å outwards and 0.26 Å sideways from a site of S, with 1 N at 1.17 Å.", "Bader_charges_e": ["N +0.10", "O -0.38"], "one_electron_levels_in_the_gap_eV": {"HSE06": ["1.48: empty, 48% on S, 39% on Pt, 7% on N, 6% on O", "2.36: empty, 29% on N, 26% on S, 23% on Pt, 22% on O"], "r²SCAN+rVV10 with spin–orbit coupling": ["0.77 (×2): empty", "1.46 (×2): empty", "1.96 (×2): empty"]}, "charge_correction_eV": 0.78, "nearest_atoms": ["N -0.11 -0.06 1.15", "O 0.11 0.06 2.29", "Pt 0.29 -1.80 0.05", "Pt -1.42 1.15 0.05", "Pt 2.16 1.25 -0.10", "S -1.47 -0.85 -1.24", "S -1.46 -2.88 1.24", "S -3.22 0.18 1.24", "S 2.07 -0.82 -1.22", "S 0.32 2.20 -1.22", "S -1.40 3.21 1.26", "S 2.08 -2.82 1.26", "S 2.11 3.22 1.19", "S 3.84 0.22 1.19"], "next_states_found": [{"higher_by_eV": {"HSE06": 0.13}, "net_spin_μB": 2, "structure": "One N lies 0.14 Å inwards from a site of S, with 1 O at 1.19 Å and 3 Pt at 2.29 Å. One O lies 1.04 Å outwards from a site of S, with 1 N at 1.19 Å."}]}, {"charge": 0, "method": "HSE06", "net_spin_μB": 1, "structure": "One N lies 0.27 Å inwards and 0.47 Å sideways from a site of S, with 1 O at 1.26 Å and 2 Pt at 2.06 Å. From it, that site's other neighbours are 1 Pt at 2.75 Å. One O lies 0.30 Å outwards and 0.65 Å sideways from a site of S, with 1 N at 1.26 Å and 1 Pt at 2.09 Å.", "largest_moments_μB": ["N 0.54", "O 0.15", "S 0.10", "Pt 0.06"], "Bader_charges_e": ["N -0.10", "O -0.57"], "one_electron_levels_in_the_gap_eV": {"HSE06": ["0.04: up, filled, 62% on S, 15% on Pt, 13% on O, 10% on N", "0.16: up, filled, 35% on S, 29% on N, 22% on Pt, 15% on O", "0.13: down, filled, 55% on S, 17% on O, 15% on Pt, 12% on N", "2.23: down, empty, 39% on S, 32% on Pt, 24% on N, 5% on O"], "r²SCAN+rVV10 with spin–orbit coupling": ["0.03: filled", "0.09: filled", "0.22: filled", "1.41: empty"]}, "nearest_atoms": ["N 0.48 -0.28 0.98", "O -0.48 0.28 1.56", "Pt 0.16 -2.06 0.00", "Pt 1.86 0.89 0.00", "Pt -1.78 1.03 0.11", "S 1.91 -1.10 -1.29", "S -1.75 3.07 1.29", "S -3.53 -0.02 1.29", "S 0.04 1.94 -1.12", "S -1.67 -1.00 -1.12", "S 1.90 -3.11 1.20", "S 3.65 -0.09 1.20", "S 1.83 2.93 1.26", "S -1.62 -3.05 1.27"], "next_states_found": [{"higher_by_eV": {"HSE06": 0.19}, "net_spin_μB": 1, "structure": "One N lies 0.11 Å inwards and 0.49 Å sideways from a site of S, with 1 O at 1.17 Å and 2 Pt at 2.11 Å. From it, that site's other neighbours are 1 Pt at 2.84 Å. One O lies 1.05 Å outwards and 0.29 Å sideways from a site of S, with 1 N at 1.17 Å."}, {"higher_by_eV": {"HSE06": 0.2}, "net_spin_μB": 1, "structure": "One N lies 0.26 Å inwards and 0.17 Å sideways from a site of S, with 1 O at 1.21 Å and 3 Pt at 2.15 (×2) and 2.40 Å. One O lies 0.95 Å outwards and 0.06 Å sideways from a site of S, with 1 N at 1.21 Å."}]}, {"charge": -1, "method": "HSE06", "net_spin_μB": 0, "structure": "One N lies 0.30 Å inwards from a site of S, with 1 O at 1.21 Å and 3 Pt at 2.19 Å. One O lies 0.92 Å outwards from a site of S, with 1 N at 1.21 Å.", "Bader_charges_e": ["N -0.06", "O -0.51"], "one_electron_levels_in_the_gap_eV": {"HSE06": ["0.97 (×2): filled, 41% on S, 24% on O, 21% on Pt, 13% on N"], "r²SCAN+rVV10 with spin–orbit coupling": ["0.03 (×2): filled", "0.10 (×2): filled", "0.73 (×2): filled", "0.88 (×2): filled"]}, "charge_correction_eV": 0.83, "nearest_atoms": ["N 0.00 0.00 0.86", "O 0.00 0.00 2.07", "Pt -1.70 0.98 -0.10", "Pt 1.70 0.98 -0.10", "Pt 0.00 -1.97 -0.10", "S 0.00 2.04 -1.33", "S -1.77 -1.02 -1.33", "S 1.77 -1.02 -1.33", "S -1.73 3.00 1.15", "S 3.47 0.00 1.15", "S 1.73 3.00 1.15", "S -1.74 -3.01 1.15", "S -3.47 0.00 1.15", "S 1.74 -3.01 1.15"], "next_states_found": [{"higher_by_eV": {"HSE06": 0.08}, "net_spin_μB": 0, "structure": "One N lies 0.14 Å inwards and 0.55 Å sideways from a site of S, with 1 O at 1.28 Å and 2 Pt at 2.08 Å. From it, that site's other neighbours are 1 Pt at 2.86 Å. One O lies 0.27 Å outwards and 0.65 Å sideways from a site of S, with 1 N at 1.28 Å and 1 Pt at 2.05 Å."}]}], "lowest_neutral_shapes_of_the_search": [{"method": "r²SCAN+rVV10, roughly, in the small cell", "above_the_lowest_eV": 0.0, "net_spin_μB": 1, "structure": "One N lies 0.27 Å inwards and 0.46 Å sideways from a site of S, with 1 O at 1.26 Å and 2 Pt at 2.07 Å. From it, that site's other neighbours are 1 Pt at 2.76 Å. One O lies 0.30 Å outwards and 0.65 Å sideways from a site of S, with 1 N at 1.26 Å and 1 Pt at 2.10 Å."}, {"method": "r²SCAN+rVV10, roughly, in the small cell", "above_the_lowest_eV": 0.1, "net_spin_μB": 1, "structure": "One N lies 0.24 Å inwards and 0.18 Å sideways from a site of S, with 1 O at 1.21 Å and 3 Pt at 2.17 (×2) and 2.42 Å. One O lies 0.97 Å outwards and 0.08 Å sideways from a site of S, with 1 N at 1.21 Å."}, {"method": "r²SCAN+rVV10, roughly, in the small cell", "above_the_lowest_eV": 1.13, "net_spin_μB": 1, "structure": "One N lies 0.23 Å outwards and 0.65 Å sideways from a site of S, with 1 O at 1.18 Å and 2 Pt at 2.28 and 2.30 Å. From it, that site's other neighbours are 1 Pt at 3.13 Å. One O lies 1.15 Å outwards and 0.10 Å sideways from a site of S, with 1 N at 1.18 Å."}], "run_times": ["r²SCAN+rVV10 single point in our DFT code (36 atoms): 13 s on 4 vCPUs (AMD EPYC).", "r²SCAN+rVV10 rough relaxations of the search, up to eight in turn, in our DFT code, 19 runs (37 atoms): 29 to 1,502 s each on 4 vCPUs (AMD EPYC 9755).", "relaxations with a learned potential, and not DFT (37 atoms): 5 s on one shared H100.", "r²SCAN+rVV10 single point in our DFT code, 5 runs (75 to 76 atoms): 23 to 120 s each on 16 vCPUs (AMD EPYC, AMD EPYC 9755).", "r²SCAN+rVV10 relaxation in our DFT code, 11 runs (76 atoms): 69 to 496 s each on 16 vCPUs (AMD EPYC 9755, Intel Xeon 6975P-C).", "HSE06 single point in our DFT code (75 atoms): 15 s on one H200.", "HSE06 relaxation in our DFT code, 10 runs (76 atoms): 12 to 35 s each on one H100.", "HSE06 search for a lower electronic state in our DFT code, 4 runs (76 atoms): 33 to 44 s each on one H100.", "r²SCAN+rVV10 search for a lower electronic state in our DFT code, 4 runs (76 atoms): 289 to 438 s each on 16 vCPUs (AMD EPYC 9755).", "screened hybrid single point in our DFT code (75 atoms): 20 s on one H200.", "screened hybrid single point with a search for a lower electronic state in our DFT code, 3 runs (76 atoms): 30 to 53 s each on one H100.", "rev-vdW-DF2 single point in our DFT code (75 atoms): 38 s on 16 vCPUs (AMD EPYC).", "rev-vdW-DF2 relaxation with a search for a lower electronic state in our DFT code, 3 runs (76 atoms): 80 to 245 s each on 16 vCPUs (AMD EPYC 9755).", "r²SCAN+rVV10 spin–orbit single point in our DFT code (75 atoms): 12 s on one H200.", "r²SCAN+rVV10 spin–orbit single point with a search for a lower electronic state in our DFT code, 3 runs (76 atoms): 16 to 23 s each on one H100."]}